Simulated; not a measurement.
{"formula": "Sc2Rh4GeSi", "space_group": "Amm2", "property": "orbital make-up of the electronic states", "method": {"name": "r²SCAN, with Löwdin's projections of the states", "program": "our DFT code", "known_error": "In our tests on 61 crystals, our DFT code and VASP agreed within 0.05 eV on a centre and 1 point on a share nine times in ten, but another choice of orbitals often changes a share by 10 to 60% of itself, and typically moves a centre by 0.1 eV, or by 0.3 for an early metal's d and 0.7 for a metal's p."}, "notes": ["Our DFT code projects the states on free atoms' orbitals, made orthogonal by Löwdin's method, and our own script averages over energy, so counts and shares are approximate.", "A shell's centre is the mean energy of the middle 80% of its filled states, over all its element's atoms, and its marks are the means around their 10% and 90% points. Its count includes its share of the bonds, so a formally empty shell has one too.", "Energies are from the Fermi level, and states are counted down to −12 eV, or −17 for Sc 3d, Ge 4s, Ge 4p and Si 3p. A shell may have gaps between its marks, so its centre is a mean and needn't be a level. Weight in a distant band can pull a mark far out, and the centre too.", "Densities of states are of both spins, and are converged to about 5%, except beside narrow peaks and in dips. Those at the Fermi level are averaged over about 0.1 eV, so beside a steep edge they take in its tail.", "The rest of the states lies in shells that aren't named, such as most elements' outer s, or in no orbital, as between the atoms. Most metals' empty p shells aren't projected on, so their neighbours' counts and shares take in part of that weight.", "The d shell of Sc is wide enough to take in part of the neighbours' states, so its weight in the filled states and at the Fermi level can be too high."], "values": {"filled_shells": {"Sc 3d": {"electrons_per_atom": 1.8, "centre_eV": -2.41, "lower_mark_eV": -5.1, "upper_mark_eV": -0.5}, "Rh 4d": {"electrons_per_atom": 8.4, "centre_eV": -2.76, "lower_mark_eV": -4.8, "upper_mark_eV": -1.0}, "Ge 4s": {"electrons_per_atom": 1.4, "centre_eV": -9.53, "lower_mark_eV": -11.0, "upper_mark_eV": -3.7}, "Ge 4p": {"electrons_per_atom": 2.8, "centre_eV": -4.09, "lower_mark_eV": -6.1, "upper_mark_eV": -1.0}, "Si 3p": {"electrons_per_atom": 2.7, "centre_eV": -4.21, "lower_mark_eV": -6.1, "upper_mark_eV": -1.0}}, "states_at_the_fermi_level_per_eV_per_atom": 0.45, "mean_states_per_eV_per_atom_in_ranges_from_the_fermi_level": {"−1.5 to 0 eV": 0.71, "−0.3 to 0 eV": 0.43, "0 to 0.3 eV": 0.42, "0 to 1.5 eV": 0.43}, "shares_at_the_fermi_level_percent": {"Rh 4d": 49, "Sc 3d": 21, "Ge 4p": 7, "Si 3p": 7, "Ge 4s": 1, "the rest": 16}, "states_at_the_fermi_level_per_eV_per_atom_of_its_element": {"Sc 3d": 0.38, "Rh 4d": 0.44, "Ge 4s": 0.04, "Ge 4p": 0.25, "Si 3p": 0.24}}, "structure": {"cell": {"a": 7.277, "b": 3.089, "c": 10.817}, "sites": [["Sc", "2a", 0, 0, 0], ["Sc", "2b", 0.5, 0, 0.0546], ["Rh", "4c", 0.212, 0, 0.6602], ["Rh", "4c", 0.2988, 0, 0.3897], ["Ge", "2a", 0, 0, 0.2737], ["Si", "2b", 0.5, 0, 0.7818]], "relaxed_in": "r²SCAN", "starting_structure": "a calculated one from the Open Quantum Materials Database"}, "ground_state": {"method": "r²SCAN", "program": "our DFT code", "energy_above_hull_meV_per_atom": 71, "magnetic_order": "none"}, "notes_on_the_results": {"notes": ["Within 1.5 eV of the Fermi level the density of states, per eV and atom and averaged over about 0.1 eV, is highest (1.10) at the lower end of that range. Within 1.5 eV of the Fermi level it is lowest (0.26) at +0.50 eV."]}, "run_times": {"this_property": ["Our DFT code, r²SCAN single point with density of states (8 atoms, 720 k-points, 4,356-point k-mesh for the density of states): 42 s on 16 vCPUs (AMD EPYC)."]}}